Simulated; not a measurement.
{"formula": "SrCuRuO6", "space_group": "C2", "property": "electric field gradients and quadrupole couplings", "method": {"name": "r²SCAN+U (U = 3 eV on Cu)", "program": "dft", "known_error": "In our tests on 74 crystals, none a known magnet or with a U, 83 quadrupole couplings lay typically 10% from the measured ones, but small ones can be far off, and in four salts with nearly degenerate d orbitals Fe's Mössbauer splittings were mostly 1.6 to 3 times too large."}, "notes": ["The gradients are for atoms at rest. Vzz is the tensor's principal value of largest size. A coupling is the size of eQVzz/h, for the isotope's tabulated quadrupole moment Q (Stone, IAEA, INDC(NDS)-0833, 2021). A site's number counts its element's sites in the structure's order.", "The gradients are those of the magnetic state, whose order, uneven filling of the orbitals or slight distortion can give a site a gradient or an asymmetry that the structure's symmetry forbids. Where it makes a site's atoms differ, the largest is given. An NQR line leaves out the hyperfine field of that order, which would split it.", "The remaining notes are on the crystal's structure and ground state.", "r²SCAN+U can choose the wrong magnetic order, or give one to a crystal that really has none."], "caution": "Some of these results are doubtful; see the notes after them.", "structure": {"cell": {"a": 5.41, "b": 8.54, "c": 5.232, "beta": 95.14}, "sites": [["Sr", "2a", 0, 0, 0], ["Cu", "2b", 0, 0.6959, 0.5], ["Ru", "2b", 0, 0.3522, 0.5], ["O", "4c", 0.1151, 0.5373, 0.7024], ["O", "4c", 0.1563, 0.2463, 0.7518], ["O", "4c", 0.1942, 0.8499, 0.6662]], "relaxed_in": "r²SCAN+U (U = 3 eV on Cu)", "starting_structure": "a calculated one from the Alexandria database"}, "values": {"sites": {"Sr": {"Vzz_1e21_V_per_m2": 4.25, "asymmetry": 0.51, "isotope": "87Sr", "quadrupole_coupling_size_MHz": 31.3, "highest_NQR_line_MHz": 5.11}, "Cu": {"Vzz_1e21_V_per_m2": -14.6, "asymmetry": 0.22, "Vzz_axis": "at 83° to its shortest bond (to O)", "isotope": "63Cu", "quadrupole_coupling_size_MHz": 77.6, "highest_NQR_line_MHz": 39.1}, "Ru": {"Vzz_1e21_V_per_m2": -2.86, "asymmetry": 0.41, "isotope": "101Ru", "quadrupole_coupling_size_MHz": 31.8, "highest_NQR_line_MHz": 9.25}, "O1": {"Vzz_1e21_V_per_m2": -7.9, "asymmetry": 0.61, "isotope": "17O", "quadrupole_coupling_size_MHz": 4.89, "highest_NQR_line_MHz": 1.38}, "O2": {"Vzz_1e21_V_per_m2": 5.4, "asymmetry": 0.52, "isotope": "17O", "quadrupole_coupling_size_MHz": 3.34, "highest_NQR_line_MHz": 0.957}, "O3": {"Vzz_1e21_V_per_m2": 7.61, "asymmetry": 0.85, "isotope": "17O", "quadrupole_coupling_size_MHz": 4.71, "highest_NQR_line_MHz": 1.28}}}, "ground_state": {"method": "r²SCAN+U", "program": "dft", "energy_above_hull_meV_per_atom": 113, "magnetic_order": "ferromagnetic", "kind_of_order_is_decided_in_this_method": false}, "notes_on_the_results": {"notes": ["By Löwdin's projections, Cu's d orbitals hold 9.16 electrons, and dxy + dx²−y² − (dxz + dyz)/2 − dz² is −0.67, with z along the axis of Vzz. These counts move charge from anions to cations, so they compare only between sites with like neighbours, and to about 0.03 electron. A positive imbalance makes Vzz more positive, but uneven p orbitals, which aren't counted, often outweigh it.", "Where the asymmetry is near 1, Vzz's sign and axis say little.", "The remaining notes are on the crystal's structure and ground state.", "The magnetic order is undecided, since the lowest states are too close to rank with confidence.", "The gap depends on the order: in r²SCAN+U and on the same k-points, another state, with opposed spins and no net moment, has a gap of 0.31 eV.", "The crystal has moments on Ru, which has no U, and in our tests on such compounds so narrow a gap in r²SCAN+U was typically a seventh of HSE06's.", "The ground state leaves out spin–orbit coupling, which is strong on Ru, and can change or remove the moments, and with them the order and any gap."]}, "run_times": {"this_property": ["r²SCAN+U single point with electric field gradients, 2 runs (9 atoms, spin-polarised): 2.2 min (1,728 k-points) and 3.5 min (3,456 k-points) on 16 vCPUs (AMD EPYC).", "r²SCAN+U single point (9 atoms, 960 k-points, spin-polarised): 88 s on 16 vCPUs (AMD EPYC).", "Together these used 1.9 vCPU-hours."]}}